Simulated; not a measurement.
{"formula": "La3Ir8Sn", "space_group": "R3m", "property": "Mössbauer parameters", "of": {"nucleus": "119Sn"}, "method": {"name": "r²SCAN", "program": "dft", "known_error": "In our tests its isomer shifts missed 27 measured ones by 0.12 mm/s on average, and its splittings were typically a quarter off, and too large for tin(II)."}, "notes": ["The parameters are for atoms at rest. Velocities are for the γ ray of 23.87 keV. The splitting has the sign of eQVzz, for the excited level's tabulated quadrupole moment Q of −132 mb (Stone, IAEA, INDC(NDS)-0833, 2021).", "The isomer shift is against CaSnO₃ or SnO₂, from the density at the nucleus by a straight line that is fitted to the measured shifts of 27 sites. How well it ranks similar crystals hasn't been tested.", "Spin–orbit coupling is left out, which can move the gradients at and beside Ir and Sn. In our tests it moved some heavy elements' by next to nothing, and Bi's in Bi₂Se₃ by over half."], "structure": {"cell": {"a": 5.434, "c": 26.398}, "sites": [["La", "3a", 0, 0, 0], ["La", "3a", 0, 0, 0.1274], ["La", "3a", 0, 0, 0.5081], ["Ir", "3a", 0, 0, 0.3133], ["Ir", "3a", 0, 0, 0.8139], ["Ir", "9b", 0.166, 0.834, 0.8987], ["Ir", "9b", 0.1672, 0.8328, 0.3969], ["Sn", "3a", 0, 0, 0.6343]], "relaxed_in": "r²SCAN", "starting_structure": "a calculated one from the Alexandria database"}, "values": {"sites": {"Sn": {"isomer_shift_mm_per_s": 2.52, "quadrupole_splitting_mm_per_s": 0.49, "Vzz_1e21_V_per_m2": -5.86, "asymmetry": 0, "Vzz_axis": "along c (towards a neighbouring La)"}}}, "ground_state": {"method": "r²SCAN", "program": "dft", "energy_above_hull_meV_per_atom": 83, "magnetic_order": "none"}, "notes_on_the_results": {"notes": ["By Löwdin's projections, Sn's valence shell holds 1.54 s and 2.39 p electrons, of which the p orbital along the axis of Vzz holds 0.83 electrons, and the two across it 0.78 each on average. These counts move charge from anions to cations, so they compare only between sites with like neighbours, and to about 0.03 electron. In our tests an imbalance of under 0.2 electron followed the gradient poorly. In a few test crystals an s electron was worth about +3.6 mm/s of shift, and a p electron −0.4."]}, "run_times": {"this_property": ["r²SCAN single point with electric field gradients (12 atoms, 864 k-points): 18 s on 16 vCPUs (AMD EPYC).", "r²SCAN single point with electric field gradients (12 atoms, 500 k-points): 34 s on 4 vCPUs (AMD EPYC).", "r²SCAN single point (12 atoms, 500 k-points): 47 s on 4 vCPUs (AMD EPYC).", "Together these used 10 vCPU-minutes."]}}